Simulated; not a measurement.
{"material": "amorphous Zr₀.₇Y₀.₃O₁.₈₅ on Si", "family": "amorphous insulators on silicon, germanium and other cubic channels", "design": {"channel": "Si", "host": "Zr", "guest": "Y", "share": 0.3, "nitrogen": 0}, "what": "one periodic stack of amorphous Zr₀.₇Y₀.₃O₁.₈₅ and Si(001), with two interfaces", "formula": "Y12Zr28O90Si88", "method": "A stack is periodic, with two abrupt interfaces on Si(001), and has no native oxide, interlayer, hydrogen or fixed charge. The insulator has just enough extra anions to take the electrons of the faces' cut bonds. The insulator was melted and quenched between the faces by the learned potential PET-MAD, with every mass set to 25 u, under restraints that keep the channel whole, its back bonds free of anions, the anions apart and the film unpolarised. Then r²SCAN relaxed it for up to about eight steps at one k-point, with the channel's inner planes held, and lined up the two sides by the potentials at their atoms. The insulator's edges are medians over 6 cells of the glass alone, which PET-MAD quenched and r²SCAN relaxed. They are from PBE0 with 1/ε∞ of exact exchange, in one snapshot of PET-MAD's zero-point and 300 K vibrations. The channel's edges are HSE06's at r²SCAN's lattice, with the valence edge raised as spin–orbit coupling raises r²SCAN's. The code is our DFT code, but for the channel's lattice and spin–orbit shift and the glass's ε∞, which are VASP's.", "check_against_measurements": {"summary": "This method failed its check, against internal photoemission from one group on 12 channels and photoemission from seven groups on silicon. Between channels, a change in the insulator's conduction edge over the channel's valence edge was 0.68 eV off (root mean square), where 0.5 was allowed and predicting no change gives 0.70. A change of insulator was 0.69 eV off for electrons, against 0.64, and 0.87 for holes, against 0.92. Without silica, both were about twice as far off as predicting no change. Against internal photoemission, the conduction edges of insulators other than silica lay 0.5 eV too low on silicon, on average, and 0.5 eV too high on germanium. Barriers for holes were 0.7 eV too high on average, and Al₂O₃'s and HfO₂'s on silicon 0.9 to 2.3 eV too high. Nine of the alloy channels weren't compared, SiGe among them. The channel's gap, which the barrier for electrons subtracts, is unchecked, as are the density, the permittivity and the bonds.", "properties": {}}, "caveats": ["The potential feels no long-range field, and it sets where the ions near the interface end up, and so the interface's dipole. Melting eight pairs again in r²SCAN moved their mean barriers by up to 0.7 eV, and the standard errors leave that out.", "A stack has a gap if r²SCAN gives it over 0.3 eV at its one k-point. The others are averaged in, and the mean is unsound if they are the majority.", "By our own rule, a cell is partly crystallised if its cations' strongest Bragg peak is over half a perfect crystal's. Glassy ones have 0.15 to 0.4 of it, and some lie between.", "The hybrid's gaps of these glasses can miss those of real films by about 2 eV either way. Silica's is 9.9 eV against a measured 8.9 (Afanas'ev and Stesmans, 2000)."], "why_null": "On silicon, melts by this potential put the conduction edges of Al₂O₃, AlN and ZrO₂ 0.9 to 1.7 eV below those from internal photoemission, so such melts' barriers are left null where the cations are mostly Al or mostly Zr.", "against_photoemission": "This very pair wasn't compared. In the check's ZrO₂ on Si, the insulator's conduction edge over the channel's valence edge is 0.57 eV below the median of 3 series of measurements (whose values span 1.0 eV), and the barrier for holes is 0.30 eV above the median of 3 series of measurements (whose values span 0.6 eV). This design may miss by another amount.", "this_stack": {"electron_barrier_ev": null, "hole_barrier_ev": null, "r2scan_gap_at_one_k_point_ev": 0.257}, "mean_of_all_stacks": {"electron_barrier_ev": null, "hole_barrier_ev": null, "percent_with_a_gap": 90.0}, "partly_crystallised": false, "strongest_bragg_peak_of_the_cations": 0.225, "mean_atom_of_the_channel_faces": {"bonds_to_insulator_anions": 1.875, "bonds_to_insulator_cations": 0.0, "bonds_along_the_face": 0.125, "share_with_under_four_bonds": 0.0}, "largest_force_left_ev_angstrom": 0.067, "quench_ps": 13.8, "structure_from_learned_potential": {"lattice_angstrom": [[10.88, 0.0, 0.0], [0.0, 10.88, 0.0], [0.0, 0.0, 32.355]], "sites_fractional": [["Si", 0.0221, 0.0423, 0.4215], ["Si", 0.2461, 0.2325, 0.415], ["Si", 0.9736, 0.4729, 0.4231], ["Si", 0.2544, 0.7728, 0.4233], ["Si", 0.4605, 0.9851, 0.4229], ["Si", 0.7578, 0.2796, 0.4097], ["Si", 0.5407, 0.521, 0.4222], ["Si", 0.696, 0.6948, 0.4231], ["Si", 0.1246, 0.3778, 0.3793], ["Si", 0.3727, 0.1164, 0.3726], ["Si", 0.1179, 0.8814, 0.38], ["Si", 0.3736, 0.6238, 0.3844], ["Si", 0.6203, 0.3895, 0.371], ["Si", 0.8743, 0.1287, 0.3757], ["Si", 0.6158, 0.8693, 0.3845], ["Si", 0.8672, 0.6224, 0.3818], ["Si", 0.0026, 0.253, 0.3355], ["Si", 0.2433, 0.9943, 0.3342], ["Si", 0.9951, 0.7496, 0.339], ["Si", 0.2518, 0.5028, 0.3384], ["Si", 0.4988, 0.2488, 0.3348], ["Si", 0.7451, 0.9931, 0.3388], ["Si", 0.496, 0.7476, 0.3388], ["Si", 0.7555, 0.5063, 0.3336], ["Si", 0.125, 0.125, 0.2942], ["Si", 0.375, 0.375, 0.2942], ["Si", 0.125, 0.625, 0.2942], ["Si", 0.375, 0.875, 0.2942], ["Si", 0.625, 0.125, 0.2942], ["Si", 0.875, 0.375, 0.2942], ["Si", 0.625, 0.625, 0.2942], ["Si", 0.875, 0.875, 0.2942], ["Si", 0.0, 0.0, 0.2522], ["Si", 0.25, 0.25, 0.2522], ["Si", 0.0, 0.5, 0.2522], ["Si", 0.25, 0.75, 0.2522], ["Si", 0.5, 0.0, 0.2522], ["Si", 0.75, 0.25, 0.2522], ["Si", 0.5, 0.5, 0.2522], ["Si", 0.75, 0.75, 0.2522], ["Si", 0.125, 0.375, 0.2102], ["Si", 0.375, 0.125, 0.2102], ["Si", 0.125, 0.875, 0.2102], ["Si", 0.375, 0.625, 0.2102], ["Si", 0.625, 0.375, 0.2102], ["Si", 0.875, 0.125, 0.2102], ["Si", 0.625, 0.875, 0.2102], ["Si", 0.875, 0.625, 0.2102], ["Si", 0.0, 0.25, 0.1681], ["Si", 0.25, 0.0, 0.1681], ["Si", 0.0, 0.75, 0.1681], ["Si", 0.25, 0.5, 0.1681], ["Si", 0.5, 0.25, 0.1681], ["Si", 0.75, 0.0, 0.1681], ["Si", 0.5, 0.75, 0.1681], ["Si", 0.75, 0.5, 0.1681], ["Si", 0.125, 0.125, 0.1261], ["Si", 0.375, 0.375, 0.1261], ["Si", 0.125, 0.625, 0.1261], ["Si", 0.375, 0.875, 0.1261], ["Si", 0.625, 0.125, 0.1261], ["Si", 0.875, 0.375, 0.1261], ["Si", 0.625, 0.625, 0.1261], ["Si", 0.875, 0.875, 0.1261], ["Si", 0.9962, 0.0007, 0.0829], ["Si", 0.2564, 0.2489, 0.0834], ["Si", 0.9995, 0.4971, 0.0837], ["Si", 0.2554, 0.7481, 0.0836], ["Si", 0.5025, 0.9964, 0.0809], ["Si", 0.7551, 0.2478, 0.0826], ["Si", 0.4994, 0.4966, 0.084], ["Si", 0.749, 0.7546, 0.0814], ["Si", 0.1288, 0.3715, 0.0424], ["Si", 0.3816, 0.1275, 0.0386], ["Si", 0.1267, 0.874, 0.0436], ["Si", 0.3776, 0.6182, 0.0404], ["Si", 0.6273, 0.3742, 0.0421], ["Si", 0.8784, 0.1269, 0.0368], ["Si", 0.6257, 0.8756, 0.0339], ["Si", 0.8779, 0.6259, 0.0414], ["Si", 0.0316, 0.2348, 0.9964], ["Si", 0.2271, 0.02, 0.0023], ["Si", 0.0301, 0.7259, 0.0013], ["Si", 0.2305, 0.5114, 0.9989], ["Si", 0.5328, 0.2328, 0.9961], ["Si", 0.7405, 0.0219, 0.9905], ["Si", 0.5164, 0.717, 0.9948], ["Si", 0.7343, 0.5166, 0.001], ["O", 0.0181, 0.5183, 0.4673], ["O", 0.1421, 0.6233, 0.6425], ["O", 0.4068, 0.2759, 0.5348], ["Zr", 0.7643, 0.9839, 0.6642], ["O", 0.7307, 0.6788, 0.7494], ["O", 0.2958, 0.4111, 0.6883], ["O", 0.6129, 0.8523, 0.5577], ["O", 0.3184, 0.6344, 0.7072], ["Zr", 0.6416, 0.2204, 0.9047], ["O", 0.9068, 0.001, 0.7053], ["O", 0.4951, 0.2703, 0.8715], ["O", 0.5744, 0.6775, 0.6881], ["Y", 0.7934, 0.0146, 0.7683], ["O", 0.4637, 0.1601, 0.7056], ["Zr", 0.3664, 0.7147, 0.8947], ["O", 0.1378, 0.1358, 0.4295], ["O", 0.1435, 0.03, 0.5755], ["O", 0.129, 0.618, 0.9874], ["O", 0.2049, 0.8998, 0.7865], ["O", 0.3411, 0.9024, 0.8764], ["O", 0.7916, 0.0424, 0.6049], ["O", 0.9015, 0.0401, 0.8259], ["O", 0.7988, 0.98, 0.5265], ["O", 0.2134, 0.0582, 0.7013], ["O", 0.871, 0.5841, 0.902], ["Zr", 0.5747, 0.7904, 0.7414], ["O", 0.9998, 0.3103, 0.9551], ["Zr", 0.228, 0.0176, 0.9058], ["O", 0.2726, 0.1907, 0.8982], ["O", 0.8364, 0.1971, 0.9016], ["O", 0.6693, 0.5779, 0.836], ["Zr", 0.1444, 0.0377, 0.6357], ["O", 0.2781, 0.2154, 0.7668], ["O", 0.2784, 0.955, 0.9606], ["O", 0.4892, 0.0703, 0.4618], ["O", 0.9232, 0.4022, 0.6301], ["O", 0.2937, 0.1737, 0.6418], ["Zr", 0.2558, 0.7742, 0.6665], ["Zr", 0.2438, 0.2416, 0.7058], ["O", 0.0276, 0.5157, 0.5633], ["Y", 0.1261, 0.5332, 0.7101], ["O", 0.8687, 0.3641, 0.4307], ["O", 0.2052, 0.3458, 0.5851], ["Y", 0.8054, 0.1619, 0.4977], ["O", 0.0611, 0.9578, 0.8877], ["O", 0.071, 0.3193, 0.7069], ["O", 0.6332, 0.1708, 0.5286], ["Zr", 0.0254, 0.3243, 0.5822], ["O", 0.6314, 0.6194, 0.9806], ["Y", 0.3381, 0.0134, 0.7578], ["O", 0.1281, 0.1223, 0.9827], ["O", 0.484, 0.6338, 0.7698], ["Zr", 0.385, 0.2589, 0.8172], ["O", 0.6817, 0.2253, 0.4484], ["Y", 0.662, 0.5746, 0.9056], ["O", 0.5901, 0.9329, 0.6369], ["O", 0.661, 0.9422, 0.7181], ["Zr", 0.3595, 0.3589, 0.909], ["Zr", 0.4952, 0.5396, 0.8208], ["O", 0.5344, 0.7612, 0.8698], ["O", 0.4497, 0.8607, 0.7849], ["Zr", 0.9656, 0.8119, 0.7056], ["O", 0.1696, 0.7261, 0.46], ["Zr", 0.4977, 0.2517, 0.4841], ["O", 0.2791, 0.4473, 0.9567], ["Zr", 0.63, 0.2587, 0.719], ["O", 0.5754, 0.4353, 0.703], ["Y", 0.2894, 0.7176, 0.7709], ["O", 0.1744, 0.664, 0.8953], ["O", 0.3375, 0.2779, 0.45], ["Zr", 0.8988, 0.383, 0.909], ["Zr", 0.9124, 0.2796, 0.6758], ["O", 0.9608, 0.027, 0.4664], ["Y", 0.2556, 0.5491, 0.5929], ["O", 0.5003, 0.292, 0.9504], ["O", 0.3272, 0.642, 0.8343], ["O", 0.677, 0.8729, 0.8019], ["O", 0.7099, 0.3834, 0.8891], ["O", 0.135, 0.7498, 0.7197], ["Zr", 0.7365, 0.5551, 0.702], ["O", 0.7801, 0.4495, 0.9597], ["O", 0.8251, 0.8077, 0.656], ["Zr", 0.6394, 0.0322, 0.5738], ["O", 0.9216, 0.8375, 0.7677], ["O", 0.3615, 0.8756, 0.4344], ["Zr", 0.9877, 0.7204, 0.9005], ["O", 0.9312, 0.615, 0.695], ["O", 0.6389, 0.135, 0.9751], ["O", 0.5044, 0.1306, 0.6061], ["O", 0.8037, 0.3817, 0.714], ["O", 0.7312, 0.5676, 0.6414], ["Zr", 0.0813, 0.6403, 0.5112], ["Y", 0.9202, 0.6119, 0.6208], ["Zr", 0.3817, 0.2726, 0.5952], ["O", 0.2907, 0.3983, 0.8496], ["O", 0.4025, 0.879, 0.7046], ["O", 0.0209, 0.1862, 0.6317], ["O", 0.2372, 0.6442, 0.5372], ["Y", 0.0076, 0.9897, 0.5338], ["O", 0.3932, 0.6723, 0.6301], ["Y", 0.0427, 0.8939, 0.8195], ["O", 0.493, 0.376, 0.7904], ["Zr", 0.4386, 0.531, 0.675], ["O", 0.9566, 0.2143, 0.5381], ["O", 0.026, 0.4241, 0.8665], ["Zr", 0.1495, 0.5395, 0.8403], ["Zr", 0.4362, 0.0263, 0.6594], ["O", 0.5304, 0.4348, 0.4627], ["O", 0.4602, 0.5292, 0.893], ["O", 0.437, 0.0808, 0.8162], ["O", 0.0812, 0.8703, 0.6544], ["Zr", 0.5299, 0.9246, 0.8391], ["O", 0.7983, 0.9779, 0.9477], ["O", 0.8541, 0.8253, 0.8711], ["Zr", 0.8469, 0.0138, 0.8852], ["O", 0.971, 0.7877, 0.5255], ["O", 0.1624, 0.5459, 0.7784], ["Y", 0.8055, 0.71, 0.8123], ["O", 0.744, 0.1794, 0.6761], ["O", 0.4449, 0.7382, 0.9517], ["Y", 0.6242, 0.7323, 0.6205], ["O", 0.3072, 0.926, 0.6309], ["O", 0.6915, 0.1839, 0.767], ["O", 0.7325, 0.726, 0.4707], ["O", 0.4292, 0.436, 0.6164], ["O", 0.9812, 0.7829, 0.9586], ["O", 0.784, 0.6846, 0.5745], ["O", 0.0184, 0.6884, 0.834], ["Zr", 0.7699, 0.7937, 0.5274], ["O", 0.6548, 0.048, 0.874]]}, "structure_after_r2scan": {"lattice_angstrom": [[10.88, 0.0, 0.0], [0.0, 10.88, 0.0], [0.0, 0.0, 32.355]], "sites_fractional": [["Si", 0.0219, 0.0433, 0.4216], ["Si", 0.2473, 0.2308, 0.4177], ["Si", 0.9773, 0.4724, 0.4244], ["Si", 0.2554, 0.7752, 0.4249], ["Si", 0.4617, 0.9852, 0.4247], ["Si", 0.7602, 0.2817, 0.4124], ["Si", 0.5424, 0.5222, 0.4243], ["Si", 0.6975, 0.695, 0.4253], ["Si", 0.1269, 0.3771, 0.3798], ["Si", 0.3748, 0.1175, 0.3734], ["Si", 0.1181, 0.882, 0.3804], ["Si", 0.3751, 0.6241, 0.3858], ["Si", 0.6207, 0.3903, 0.3728], ["Si", 0.8736, 0.1303, 0.3764], ["Si", 0.618, 0.8687, 0.3847], ["Si", 0.8688, 0.6241, 0.3827], ["Si", 0.0033, 0.2531, 0.3364], ["Si", 0.2445, 0.9953, 0.3354], ["Si", 0.9963, 0.7498, 0.3394], ["Si", 0.2533, 0.5037, 0.3392], ["Si", 0.5004, 0.2499, 0.3358], ["Si", 0.7456, 0.9941, 0.3393], ["Si", 0.4962, 0.7477, 0.3395], ["Si", 0.7561, 0.5063, 0.3349], ["Si", 0.125, 0.125, 0.2942], ["Si", 0.375, 0.375, 0.2942], ["Si", 0.125, 0.625, 0.2942], ["Si", 0.375, 0.875, 0.2942], ["Si", 0.625, 0.125, 0.2942], ["Si", 0.875, 0.375, 0.2942], ["Si", 0.625, 0.625, 0.2942], ["Si", 0.875, 0.875, 0.2942], ["Si", 0.0, 0.0, 0.2522], ["Si", 0.25, 0.25, 0.2522], ["Si", 0.0, 0.5, 0.2522], ["Si", 0.25, 0.75, 0.2522], ["Si", 0.5, 0.0, 0.2522], ["Si", 0.75, 0.25, 0.2522], ["Si", 0.5, 0.5, 0.2522], ["Si", 0.75, 0.75, 0.2522], ["Si", 0.125, 0.375, 0.2102], ["Si", 0.375, 0.125, 0.2102], ["Si", 0.125, 0.875, 0.2102], ["Si", 0.375, 0.625, 0.2102], ["Si", 0.625, 0.375, 0.2102], ["Si", 0.875, 0.125, 0.2102], ["Si", 0.625, 0.875, 0.2102], ["Si", 0.875, 0.625, 0.2102], ["Si", 0.0, 0.25, 0.1681], ["Si", 0.25, 0.0, 0.1681], ["Si", 0.0, 0.75, 0.1681], ["Si", 0.25, 0.5, 0.1681], ["Si", 0.5, 0.25, 0.1681], ["Si", 0.75, 0.0, 0.1681], ["Si", 0.5, 0.75, 0.1681], ["Si", 0.75, 0.5, 0.1681], ["Si", 0.125, 0.125, 0.1261], ["Si", 0.375, 0.375, 0.1261], ["Si", 0.125, 0.625, 0.1261], ["Si", 0.375, 0.875, 0.1261], ["Si", 0.625, 0.125, 0.1261], ["Si", 0.875, 0.375, 0.1261], ["Si", 0.625, 0.625, 0.1261], ["Si", 0.875, 0.875, 0.1261], ["Si", 0.9961, 0.0011, 0.0837], ["Si", 0.256, 0.2486, 0.0842], ["Si", 0.9994, 0.4976, 0.0846], ["Si", 0.2556, 0.7477, 0.0845], ["Si", 0.5028, 0.996, 0.0816], ["Si", 0.7545, 0.2474, 0.0837], ["Si", 0.499, 0.4968, 0.0851], ["Si", 0.7489, 0.7538, 0.0821], ["Si", 0.1277, 0.3719, 0.0441], ["Si", 0.3805, 0.1264, 0.0397], ["Si", 0.1261, 0.8733, 0.0452], ["Si", 0.3777, 0.6182, 0.0417], ["Si", 0.6254, 0.3732, 0.044], ["Si", 0.877, 0.127, 0.0383], ["Si", 0.6253, 0.8745, 0.0349], ["Si", 0.8768, 0.6245, 0.0424], ["Si", 0.029, 0.2356, 0.9992], ["Si", 0.2254, 0.019, 0.0042], ["Si", 0.0296, 0.7259, 0.0036], ["Si", 0.2308, 0.511, 0.0015], ["Si", 0.5313, 0.2323, 0.9986], ["Si", 0.7394, 0.0215, 0.9934], ["Si", 0.5173, 0.7153, 0.9968], ["Si", 0.7331, 0.5128, 0.0031], ["O", 0.0257, 0.5167, 0.4684], ["O", 0.1388, 0.6244, 0.6445], ["O", 0.415, 0.2776, 0.537], ["Zr", 0.7611, 0.9869, 0.6672], ["O", 0.7281, 0.682, 0.7512], ["O", 0.2928, 0.4137, 0.69], ["O", 0.621, 0.8549, 0.5598], ["O", 0.3161, 0.6354, 0.7097], ["Zr", 0.6382, 0.2234, 0.9064], ["O", 0.9044, 0.0014, 0.7082], ["O", 0.4911, 0.271, 0.8737], ["O", 0.5737, 0.6802, 0.6894], ["Y", 0.7915, 0.0186, 0.7703], ["O", 0.4659, 0.1582, 0.7084], ["Zr", 0.3649, 0.7104, 0.8965], ["O", 0.1387, 0.1345, 0.4315], ["O", 0.1428, 0.0336, 0.5777], ["O", 0.1298, 0.6187, 0.9911], ["O", 0.2051, 0.903, 0.7898], ["O", 0.3453, 0.8997, 0.8793], ["O", 0.7854, 0.0564, 0.6098], ["O", 0.8981, 0.0392, 0.8289], ["O", 0.8139, 0.9804, 0.532], ["O", 0.2094, 0.0609, 0.7037], ["O", 0.8716, 0.5842, 0.9077], ["Zr", 0.5721, 0.7938, 0.7423], ["O", 0.9986, 0.3102, 0.9576], ["Zr", 0.2281, 0.014, 0.9067], ["O", 0.2698, 0.1892, 0.9038], ["O", 0.8315, 0.1955, 0.9044], ["O", 0.6717, 0.5796, 0.8383], ["Zr", 0.1439, 0.0388, 0.638], ["O", 0.2793, 0.2214, 0.7676], ["O", 0.2737, 0.954, 0.9622], ["O", 0.4938, 0.0698, 0.4634], ["O", 0.9242, 0.4028, 0.6313], ["O", 0.295, 0.1743, 0.6443], ["Zr", 0.254, 0.7745, 0.6684], ["Zr", 0.2381, 0.2451, 0.707], ["O", 0.0334, 0.5156, 0.5655], ["Y", 0.1239, 0.5355, 0.7119], ["O", 0.8717, 0.3659, 0.4327], ["O", 0.2073, 0.3448, 0.5879], ["Y", 0.8114, 0.1592, 0.4999], ["O", 0.0627, 0.9477, 0.8896], ["O", 0.0664, 0.3232, 0.7103], ["O", 0.6375, 0.1677, 0.5303], ["Zr", 0.028, 0.3224, 0.584], ["O", 0.6321, 0.6173, 0.9834], ["Y", 0.3362, 0.0172, 0.7593], ["O", 0.1252, 0.1223, 0.9876], ["O", 0.4835, 0.6392, 0.7718], ["Zr", 0.3839, 0.2627, 0.8184], ["O", 0.6856, 0.23, 0.4519], ["Y", 0.6623, 0.5774, 0.9071], ["O", 0.5893, 0.9334, 0.6393], ["O", 0.6582, 0.947, 0.7211], ["Zr", 0.3563, 0.3572, 0.911], ["Zr", 0.4976, 0.5462, 0.8227], ["O", 0.5312, 0.7552, 0.8696], ["O", 0.4476, 0.8643, 0.7866], ["Zr", 0.9634, 0.8132, 0.7072], ["O", 0.1728, 0.7323, 0.4627], ["Zr", 0.5016, 0.2529, 0.4855], ["O", 0.2799, 0.4474, 0.9594], ["Zr", 0.6281, 0.2625, 0.7227], ["O", 0.5731, 0.4394, 0.7061], ["Y", 0.2874, 0.7202, 0.7726], ["O", 0.1735, 0.6608, 0.8977], ["O", 0.3359, 0.2747, 0.4537], ["Zr", 0.8967, 0.3818, 0.9111], ["Zr", 0.9101, 0.283, 0.678], ["O", 0.9587, 0.0262, 0.4663], ["Y", 0.2542, 0.5487, 0.5951], ["O", 0.4989, 0.2909, 0.9529], ["O", 0.3242, 0.6398, 0.8361], ["O", 0.6752, 0.8769, 0.8045], ["O", 0.7084, 0.3858, 0.8912], ["O", 0.1332, 0.752, 0.7223], ["Zr", 0.735, 0.5583, 0.7037], ["O", 0.7767, 0.4405, 0.9629], ["O", 0.8201, 0.8106, 0.6586], ["Zr", 0.6402, 0.0357, 0.5763], ["O", 0.919, 0.8396, 0.7697], ["O", 0.3607, 0.879, 0.4366], ["Zr", 0.987, 0.7225, 0.9027], ["O", 0.9295, 0.6176, 0.6971], ["O", 0.6372, 0.1338, 0.9793], ["O", 0.5045, 0.1314, 0.6087], ["O", 0.8023, 0.3858, 0.7166], ["O", 0.7323, 0.5687, 0.6431], ["Zr", 0.0867, 0.6387, 0.5127], ["Y", 0.9226, 0.61, 0.6222], ["Zr", 0.3833, 0.2738, 0.597], ["O", 0.2845, 0.3937, 0.8522], ["O", 0.4002, 0.8801, 0.7072], ["O", 0.0242, 0.1902, 0.6352], ["O", 0.2409, 0.6446, 0.5395], ["Y", 0.0219, 0.9856, 0.532], ["O", 0.3874, 0.673, 0.6328], ["Y", 0.0408, 0.8947, 0.8209], ["O", 0.494, 0.3817, 0.7937], ["Zr", 0.437, 0.5329, 0.6769], ["O", 0.9625, 0.2131, 0.5396], ["O", 0.0235, 0.4253, 0.8689], ["Zr", 0.1462, 0.5394, 0.8418], ["Zr", 0.436, 0.0281, 0.6616], ["O", 0.5314, 0.4377, 0.4653], ["O", 0.4596, 0.5288, 0.8948], ["O", 0.429, 0.0824, 0.8198], ["O", 0.0787, 0.8725, 0.6569], ["Zr", 0.5242, 0.9243, 0.8408], ["O", 0.7965, 0.976, 0.9506], ["O", 0.8474, 0.8232, 0.8746], ["Zr", 0.8367, 0.0117, 0.887], ["O", 0.9781, 0.7859, 0.5278], ["O", 0.159, 0.5483, 0.7803], ["Y", 0.803, 0.7144, 0.8136], ["O", 0.7446, 0.1811, 0.6816], ["O", 0.4475, 0.7369, 0.9534], ["Y", 0.6299, 0.7347, 0.622], ["O", 0.3052, 0.928, 0.6339], ["O", 0.6862, 0.1869, 0.7713], ["O", 0.7352, 0.7298, 0.4724], ["O", 0.4301, 0.436, 0.6191], ["O", 0.9825, 0.7844, 0.9611], ["O", 0.7899, 0.6881, 0.5767], ["O", 0.0158, 0.6901, 0.8368], ["Zr", 0.7764, 0.7963, 0.5294], ["O", 0.6486, 0.0467, 0.8774]]}, "definitions": "The barrier for holes is the channel's valence edge less the insulator's, and that for electrons is the insulator's conduction edge less the channel's. By our own rule, the glass's valence edge passes over one filled level for every 20 anions, which in oxides usually puts it 0.2 to 0.7 eV under the highest, and with nitrogen can put it further. Its conduction edge passes over up to as many empty levels that are spread over fewer than ten atoms.", "run_times": ["r²SCAN and HSE06 on the channel's crystal in our DFT code (8 atoms): 26 s on 16 vCPUs (Intel Xeon).", "melt, quench and vibrations of the glass with PET-MAD, 6 runs (97 atoms): 1,928 to 1,986 s each on 4 vCPUs (AMD EPYC).", "r²SCAN relaxation of the glass in our DFT code, 6 runs (97 atoms): 87 to 364 s each on 16 vCPUs (AMD EPYC, Intel Xeon).", "levels of the glass in our DFT code, once with HSE06 and twice with dielectric-dependent PBE0, 6 runs (97 atoms): 186 to 723 s each on 16 vCPUs (AMD EPYC, Intel Xeon).", "melt and quench of the insulator on the channel with PET-MAD, 10 runs (218 atoms): 582 to 1,185 s each on 16 vCPUs (AMD EPYC, Intel Xeon).", "r²SCAN relaxation of the stack in our DFT code, 10 runs (218 atoms): 94 to 195 s each on 16 vCPUs (AMD EPYC, Intel Xeon)."]}